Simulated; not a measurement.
{"material": "amorphous SiO₂/largely crystalline HfO₂ with an oxide layer of 75% La and 25% Ba", "family": "dipole layers between amorphous silica and largely crystalline hafnia", "design": {"dopant": "La", "codopant": "Ba", "share": 25}, "added_cations_1e14_per_cm2": {"Ba": 1.81, "La": 5.44}, "method": "Learned potentials made this structure. NEP89 quenched the two films, and PET-MAD relaxed them, and then, with every mass set to 25 u, melted the middle of the stack at 5000 K, held it at 3200 K for 4.5 ps, cooled it to 1400 K in 9 ps and then to 100 K, and relaxed it. r²SCAN at 500 eV (PAW, Γ point, dipole correction) then relaxed it for up to 12 steps, towards 0.12 eV/Å. Atoms tagged 0 stayed where the potentials put them, and those tagged 2 moved as one body. The undoped stacks' and crystalline oxides' values were calculated beforehand in the DFT code, with the same PAW files. A threshold shift is the vacuum step of a blank, which is the same stack with a layer of HfO₂, less this stack's.", "check_against_measurements": "This method missed its check: for six elements, differences between mean shifts were 0.32 V off, where 0.25 was allowed and predicting no change gives 0.44. That supports a large change's direction, and not its size. The other quantities are unchecked. No measured shift was compared for Ba.", "limits": "There is no silicon channel, gate metal or fixed charge, and the layer was put at the interface by hand. The potentials have no explicit long-range electrostatics. PET-MAD's energies favour large dipoles more than r²SCAN's do, so it probably exaggerates differences between layers. The slab's free faces can set its gap. The melt's height is fixed by an assumed volume for each oxide, which the added thickness mostly repeats.", "note": "This is one small glass. Its step scatters from glass to glass by 0.6 to 1.2 V, depending on the layer, so only the mean of many is a prediction. A state's shares are as the DFT code divides it among the atoms, and another division would give other shares.", "zero_of_the_shifts": "The blank only adds HfO₂ to HfO₂, which should shift nothing, yet its vacuum step lies 0.26 ± 0.05 V from that of the stack with no layer, for an unknown cause. So the zero of these shifts is unsure by about that much, and those from the blank were mostly more negative than the measured ones.", "threshold_shift_of_all_cells_V": {"mean": -0.888, "standard_error": 0.074, "cells": 128, "mean_from_the_stack_with_no_layer": -0.624}, "r2SCAN": {"vacuum_step_hafnia_less_silica_eV": 0.069, "slab_gap_eV": 3.831, "highest_filled_state_shares": {"O": 0.95, "Si": 0.0, "Hf": 0.04, "La": 0.0, "Ba": 0.0}, "lowest_empty_state_shares": {"O": 0.59, "Si": 0.31, "Hf": 0.01, "La": 0.06, "Ba": 0.03}, "threshold_shift_V": -1.335, "largest_force_left_eV_per_angstrom": 0.08, "dopants": {"Ba": {"effective_coordination_number": 5.49, "oxygen_bond_angstrom": 2.695, "share_of_its_oxygens_on_Si": 0.71, "share_of_its_oxygens_on_Hf": 0.29}, "La": {"effective_coordination_number": 5.01, "oxygen_bond_angstrom": 2.393, "share_of_its_oxygens_on_Si": 0.4, "share_of_its_oxygens_on_Hf": 0.56}}, "Si_O_Si_bridges": 43, "oxygens_on_one_Si": 10, "O_O_bonds": 0}, "structure_from_the_learned_potentials": {"cell_angstrom": [10.5, 10.5, 30.0], "elements": "O O Si O O O O O O Si Si O Si Si Si O O O Si O O O Si O O O Si Si O O Si O O O Si O Si O O Si O O O O O Si O Si O Si Si O O Si Si Si O O O O O Si O O O O Si Si O O O O Hf O O Hf Hf O O Hf O O O Hf O O O O O O O O O Hf O O O Hf Hf O O Hf O Hf O O Hf O Hf O Hf O O O Hf O Hf Hf O O O O O Hf Hf O Hf Hf Hf Hf O O O O O O Hf O O O O Hf O O O La La O O La O O La Ba La O O O O O O Ba La", "tags": "0111101110000010111110111110000101101110001000100110001101101110110101012112212111112221121122221122211112222121211112222211211211111122112222221111111111111111111", "positions_angstrom": [[4.499, 5.243, 8.244], [2.003, 2.154, 9.719], [2.206, 5.914, 13.999], [0.092, 5.835, 10.535], [3.696, 5.581, 14.498], [5.368, 9.921, 8.073], [7.73, 3.562, 14.342], [3.495, 10.42, 14.11], [1.292, 4.574, 14.187], [0.792, 3.009, 8.894], [7.914, 2.068, 6.62], [8.447, 5.785, 8.753], [2.76, 0.124, 5.879], [0.438, 2.083, 6.109], [9.204, 6.535, 9.985], [2.792, 8.955, 5.466], [5.515, 4.994, 16.991], [9.643, 8.097, 9.679], [1.165, 3.007, 13.738], [1.693, 7.823, 10.33], [0.787, 10.238, 9.787], [0.823, 3.657, 5.725], [6.522, 6.393, 11.685], [6.036, 1.165, 10.077], [10.432, 9.03, 12.007], [6.565, 5.082, 12.639], [3.204, 1.029, 13.009], [3.788, 9.513, 8.267], [1.086, 4.467, 8.175], [6.609, 2.054, 5.614], [2.963, 7.455, 6.297], [1.594, 7.035, 15.024], [4.731, 3.863, 5.989], [4.512, 1.541, 12.17], [4.37, 5.082, 9.851], [4.02, 1.155, 5.461], [9.869, 2.785, 11.475], [8.939, 4.06, 11.959], [5.367, 6.162, 10.567], [8.201, 5.135, 7.296], [9.337, 1.757, 5.866], [6.716, 5.608, 6.727], [9.226, 1.409, 11.889], [8.079, 3.522, 7.324], [2.84, 0.066, 7.498], [6.01, 0.874, 8.489], [2.82, 5.382, 10.245], [5.057, 2.26, 6.147], [9.622, 5.495, 6.526], [7.597, 3.813, 12.771], [5.458, 2.303, 11.128], [3.342, 8.028, 7.774], [1.396, 0.926, 5.419], [5.08, 5.308, 6.714], [2.126, 0.582, 10.211], [1.642, 6.302, 10.885], [7.493, 1.018, 7.81], [2.173, 0.563, 11.846], [1.947, 6.375, 12.467], [1.676, 6.366, 6.314], [4.821, 3.589, 10.378], [7.039, 7.909, 14.114], [10.025, 3.056, 9.86], [4.261, 6.503, 5.916], [3.412, 10.116, 9.768], [7.99, 6.661, 11.052], [0.707, 5.04, 6.663], [0.409, 8.827, 10.497], [0.707, 1.94, 7.691], [0.816, 3.067, 12.153], [5.08, 1.998, 7.76], [8.624, 7.917, 13.803], [9.041, 4.763, 23.042], [3.755, 10.334, 18.847], [9.169, 7.512, 20.37], [3.79, 2.176, 24.147], [7.29, 2.177, 24.149], [1.793, 2.241, 20.123], [5.539, 6.126, 24.522], [2.061, 9.0, 19.374], [5.53, 7.6, 20.718], [5.509, 10.297, 20.863], [3.68, 7.822, 18.914], [0.315, 6.381, 20.381], [0.286, 8.9, 22.766], [9.042, 3.321, 24.571], [3.789, 8.899, 22.763], [2.011, 7.599, 20.855], [6.987, 10.413, 18.714], [3.793, 6.177, 22.564], [9.582, 10.027, 16.025], [2.085, 10.313, 20.962], [7.284, 8.898, 22.764], [9.034, 10.012, 23.049], [7.287, 6.179, 22.564], [9.035, 0.877, 24.522], [8.954, 5.033, 20.915], [2.197, 3.963, 19.028], [5.537, 10.015, 23.052], [7.294, 3.649, 22.756], [2.038, 3.318, 24.565], [0.214, 0.942, 20.49], [7.112, 7.789, 18.859], [6.802, 6.686, 17.119], [0.22, 4.797, 19.025], [0.29, 6.18, 22.562], [5.542, 4.765, 23.04], [5.538, 0.88, 24.528], [0.286, 7.422, 24.152], [8.962, 10.324, 20.881], [3.788, 7.423, 24.152], [3.871, 2.702, 18.784], [9.034, 8.567, 24.576], [6.631, 9.434, 14.487], [8.855, 3.81, 19.114], [2.104, 5.031, 20.852], [7.397, 6.525, 20.494], [0.288, 2.176, 24.146], [2.037, 6.123, 24.518], [3.792, 3.647, 22.754], [2.038, 0.877, 24.519], [0.286, 0.928, 22.563], [6.552, 6.701, 15.078], [7.229, 1.102, 20.338], [7.284, 7.423, 24.153], [7.129, 2.661, 18.901], [5.483, 9.015, 19.19], [2.037, 10.01, 23.047], [5.522, 3.838, 19.224], [3.748, 1.241, 20.333], [9.271, 3.169, 17.292], [7.328, 5.263, 18.828], [5.584, 5.033, 20.883], [5.471, 2.307, 20.67], [3.795, 0.928, 22.565], [2.037, 8.566, 24.575], [3.794, 6.513, 20.558], [2.135, 4.584, 17.129], [7.285, 0.929, 22.565], [0.29, 3.648, 22.752], [5.535, 8.57, 24.581], [2.041, 4.762, 23.04], [9.038, 6.125, 24.52], [5.54, 3.323, 24.567], [0.795, 7.573, 18.606], [9.164, 8.946, 18.246], [3.389, 6.409, 16.878], [2.69, 2.386, 13.799], [6.254, 7.68, 12.621], [5.052, 10.355, 15.828], [6.036, 1.823, 15.73], [8.684, 7.118, 16.822], [8.606, 1.66, 15.752], [7.921, 9.909, 11.68], [5.406, 3.913, 15.002], [0.089, 2.297, 14.659], [5.415, 8.251, 17.08], [9.193, 2.249, 20.293], [3.843, 5.249, 18.993], [6.727, 2.639, 12.051], [0.54, 10.312, 18.871], [10.258, 5.202, 16.194], [0.064, 8.891, 14.367]]}, "structure_after_r2SCAN": {"cell_angstrom": [10.5, 10.5, 30.0], "elements": "O O Si O O O O O O Si Si O Si Si Si O O O Si O O O Si O O O Si Si O O Si O O O Si O Si O O Si O O O O O Si O Si O Si Si O O Si Si Si O O O O O Si O O O O Si Si O O O O Hf O O Hf Hf O O Hf O O O Hf O O O O O O O O O Hf O O O Hf Hf O O Hf O Hf O O Hf O Hf O Hf O O O Hf O Hf Hf O O O O O Hf Hf O Hf Hf Hf Hf O O O O O O Hf O O O O Hf O O O La La O O La O O La Ba La O O O O O O Ba La", "tags": "0111101110000010111110111110000101101110001000100110001101101110110101012112212111112221121122221122211112222121211112222211211211111122112222221111111111111111111", "positions_angstrom": [[4.499, 5.243, 8.244], [1.988, 2.166, 9.73], [1.942, 5.987, 13.97], [0.011, 5.883, 10.536], [3.411, 5.675, 14.533], [5.368, 9.921, 8.073], [7.742, 3.799, 14.27], [3.282, 10.578, 14.123], [1.006, 4.654, 14.12], [0.792, 3.009, 8.894], [7.914, 2.068, 6.62], [8.447, 5.785, 8.753], [2.76, 0.124, 5.879], [0.438, 2.083, 6.109], [9.139, 6.589, 9.973], [2.792, 8.955, 5.466], [5.104, 5.217, 16.982], [9.58, 8.125, 9.583], [0.964, 3.082, 13.659], [1.61, 7.87, 10.289], [0.737, 10.256, 9.702], [0.823, 3.657, 5.725], [6.422, 6.5, 11.639], [6.013, 1.236, 10.07], [10.271, 9.07, 11.918], [6.44, 5.177, 12.567], [3.023, 1.118, 12.95], [3.788, 9.513, 8.267], [1.086, 4.467, 8.175], [6.609, 2.054, 5.614], [2.963, 7.455, 6.297], [1.276, 7.15, 14.92], [4.731, 3.863, 5.989], [4.309, 1.52, 12.021], [4.309, 5.136, 9.846], [4.02, 1.155, 5.461], [9.67, 2.801, 11.348], [8.679, 4.075, 11.705], [5.28, 6.269, 10.511], [8.201, 5.135, 7.296], [9.337, 1.757, 5.866], [6.716, 5.608, 6.727], [9.009, 1.431, 11.745], [8.079, 3.522, 7.324], [2.84, 0.066, 7.498], [6.01, 0.874, 8.489], [2.753, 5.434, 10.208], [5.057, 2.26, 6.147], [9.622, 5.495, 6.526], [7.458, 3.897, 12.708], [5.346, 2.334, 11.131], [3.342, 8.028, 7.774], [1.396, 0.926, 5.419], [5.08, 5.308, 6.714], [2.065, 0.576, 10.192], [1.567, 6.353, 10.849], [7.493, 1.018, 7.81], [2.0, 0.545, 11.823], [1.865, 6.424, 12.421], [1.676, 6.366, 6.314], [4.771, 3.656, 10.387], [6.842, 8.002, 14.115], [9.957, 3.041, 9.754], [4.261, 6.503, 5.916], [3.378, 10.122, 9.763], [7.89, 6.792, 11.002], [0.707, 5.04, 6.663], [0.315, 8.866, 10.433], [0.707, 1.94, 7.691], [0.57, 3.131, 12.085], [5.08, 1.998, 7.76], [8.438, 8.011, 13.833], [8.55, 5.061, 23.016], [3.278, 10.604, 18.83], [8.691, 7.791, 20.36], [3.298, 2.474, 24.122], [6.798, 2.475, 24.124], [1.302, 2.522, 20.089], [5.047, 6.424, 24.497], [1.59, 9.279, 19.356], [5.039, 7.887, 20.705], [5.037, 10.576, 20.827], [3.207, 8.09, 18.873], [-0.159, 6.666, 20.357], [-0.206, 9.198, 22.74], [8.551, 3.619, 24.546], [3.298, 9.197, 22.737], [1.536, 7.894, 20.84], [6.478, 10.695, 18.643], [3.302, 6.475, 22.538], [9.274, 10.181, 15.951], [1.604, 10.601, 20.935], [6.792, 9.196, 22.739], [8.542, 10.31, 23.023], [6.796, 6.477, 22.538], [8.543, 1.175, 24.496], [8.463, 5.311, 20.887], [1.707, 4.24, 19.001], [5.046, 10.313, 23.026], [6.802, 3.947, 22.73], [1.547, 3.616, 24.54], [-0.261, 1.225, 20.466], [6.632, 8.067, 18.854], [6.397, 6.911, 17.15], [-0.258, 5.087, 19.007], [-0.202, 6.478, 22.537], [5.05, 5.063, 23.015], [5.046, 1.178, 24.502], [-0.205, 7.72, 24.126], [8.467, 10.617, 20.835], [3.296, 7.721, 24.126], [3.39, 2.973, 18.776], [8.542, 8.865, 24.551], [6.393, 9.511, 14.479], [8.394, 4.102, 19.073], [1.621, 5.323, 20.821], [6.918, 6.804, 20.487], [-0.204, 2.474, 24.12], [1.546, 6.421, 24.493], [3.3, 3.945, 22.728], [1.546, 1.175, 24.493], [-0.206, 1.226, 22.537], [6.314, 6.784, 15.057], [6.758, 1.376, 20.288], [6.792, 7.721, 24.127], [6.665, 2.949, 18.888], [4.999, 9.284, 19.183], [1.546, 10.308, 23.021], [5.042, 4.1, 19.218], [3.262, 1.519, 20.304], [8.838, 3.462, 17.243], [6.846, 5.539, 18.821], [5.096, 5.323, 20.861], [4.995, 2.582, 20.648], [3.304, 1.226, 22.539], [1.546, 8.864, 24.549], [3.311, 6.79, 20.532], [1.639, 4.856, 17.111], [6.793, 1.227, 22.54], [-0.202, 3.946, 22.726], [5.043, 8.868, 24.555], [1.55, 5.06, 23.015], [8.546, 6.423, 24.495], [5.049, 3.621, 24.541], [0.315, 7.859, 18.604], [8.727, 9.184, 18.26], [3.003, 6.616, 16.849], [2.518, 2.53, 13.634], [6.12, 7.767, 12.584], [4.877, 10.575, 15.804], [5.875, 2.079, 15.566], [8.279, 7.302, 16.912], [8.41, 1.86, 15.702], [7.759, 9.875, 11.607], [5.306, 4.231, 14.954], [-0.043, 2.259, 14.571], [4.984, 8.451, 17.009], [8.739, 2.532, 20.222], [3.369, 5.511, 18.968], [6.493, 2.682, 12.204], [0.067, 10.592, 18.846], [9.82, 5.455, 16.045], [-0.134, 9.128, 14.331]]}, "run_times": ["melt and quench of 2 cells with the learned potential PET-MAD, 64 runs (163 atoms): 2,052 to 6,384 s each on 4 vCPUs (AMD EPYC, Intel Xeon).", "r²SCAN relaxation, 128 runs (163 atoms): 150 to 1,364 s each on 16 vCPUs (AMD EPYC, Intel Xeon).", "HSE06 single point, 4 runs (163 atoms): 572 to 714 s each on 16 vCPUs (AMD EPYC)."]}